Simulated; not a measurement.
{"formula": "La5Pt6In11", "space_group": "Cmmm", "property": "relaxed structure and formation energy", "method": {"name": "r²SCAN", "program": "our DFT code", "known_error": "On alloys and other crystals with few anions or none in our tests, it missed measured formation enthalpies by 0.05 eV per atom and volumes by 1.5% on average. Its competing phases and elements may have used any of our builds. Put on one zero, their energies agreed within 0.13 meV per atom in nine of ten, but about one magnetic run in fifty ended in another state."}, "notes": ["A learned potential took the relaxation's first steps, and DFT finished it. No distortion of lower symmetry was looked for, except any that an order of spins or orbitals brings, so the crystal may be unstable against one.", "The values with spin–orbit coupling rest on a further run, with no atom moved. All the others leave it out. In our tests on six compounds, our DFT code and VASP differed by 0.01 eV per atom on average in the coupling's effect on the formation energy.", "The hull is built from a list of measured and predicted phases of these elements, in the same method. Most of those were relaxed by a learned potential and then loosely by DFT, which in a few left the potential's cell as it was.", "In our tests the cohesive energies of 22 transition metals missed by 0.4 eV per atom on average, and a compound carries its elements' errors in proportion.", "The states at the Fermi level are averaged over about 0.1 eV.", "A label such as La1 counts that element's sites, in the structure's order.", "The formation energy is relative to double hcp La, fcc Pt and tetragonal In.", "Our list of phases has no other structure of this formula, so none was compared."], "structure": {"cell": {"a": 15.051, "b": 15.106, "c": 4.557}, "sites": [["La", "2a", 0, 0, 0], ["La", "8q", 0.1376, 0.3276, 0.5], ["Pt", "4i", 0, 0.4006, 0], ["Pt", "8q", 0.0905, 0.1371, 0.5], ["In", "2c", 0.5, 0, 0.5], ["In", "4g", 0.3364, 0, 0], ["In", "4h", 0.2054, 0, 0.5], ["In", "4i", 0, 0.2201, 0], ["In", "8p", 0.1962, 0.1562, 0]], "relaxed_in": "r²SCAN", "before_relaxation": {"source": "a guess, made by putting other elements into another crystal's structure, and relaxing or resizing it with learned potentials", "space_group": "Cmmm", "cell": {"a": 15.038, "b": 15.302, "c": 4.484}, "sites": [["La", "2a", 0, 0, 0], ["La", "8q", 0.1371, 0.3272, 0.5], ["Pt", "4i", 0, 0.3942, 0], ["Pt", "8q", 0.0921, 0.1375, 0.5], ["In", "2c", 0.5, 0, 0.5], ["In", "4g", 0.3425, 0, 0], ["In", "4h", 0.2045, 0, 0.5], ["In", "4i", 0, 0.2166, 0], ["In", "8p", 0.1973, 0.152, 0]]}}, "values": {"formation_energy_eV_per_atom": -0.887, "energy_above_hull_meV_per_atom": 9, "cohesive_energy_eV_per_atom": 4.53, "band_gap_eV": 0.0, "states_at_fermi_level_per_eV_per_atom": 0.25, "unenhanced_sommerfeld_coefficient_mJ_per_K2_per_mol_of_atoms": 0.58, "density_g_per_cm3": 10.03, "volume_Å3_per_atom": 23.55, "magnetic_order": "none", "formation_energy_with_spin_orbit_eV_per_atom": -0.874, "band_gap_with_spin_orbit_eV": 0.0, "states_at_fermi_level_with_spin_orbit_per_eV_per_atom": 0.24, "dimensions_of_bonding": 3, "is_polar": false, "nearest_neighbours_Å": {"Pt–In": 2.7, "La–Pt": 2.96, "La–In": 3.32}, "neighbours": {"La1": "10 In (2 at 3.32, 4 at 3.78 and 4 at 3.84 Å) and 8 Pt at 3.37 Å", "La2": "3 Pt (1 at 2.96 and 2 at 3.27 Å) and 10 In at 3.33 to 3.56 Å", "Pt1": "5 In (3 at 2.73 and 2 at 2.88 Å), 1 Pt at 3.00 Å and 4 La at 3.27 Å", "Pt2": "5 In (1 at 2.70, 2 at 2.79 and 2 at 2.94 Å), 1 Pt at 2.72 Å and 3 La (1 at 2.96 and 2 at 3.37 Å)", "In1": "4 Pt at 2.73 Å, 4 La at 3.33 Å and 4 In at 3.35 Å", "In2": "2 Pt at 2.88 Å, 6 In (2 at 3.01, 2 at 3.17 and 2 at 3.35 Å) and 4 La at 3.48 Å [distorted cuboctahedron]", "In3": "2 Pt at 2.70 Å (100° apart), 6 In (2 at 3.01 and 4 at 3.28 Å) and 4 La (2 at 3.52 and 2 at 3.84 Å) [cuboctahedron]", "In4": "5 Pt (1 at 2.73 and 4 at 2.94 Å), 2 In at 3.11 Å and 5 La (1 at 3.32 and 4 at 3.48 Å)", "In5": "2 Pt at 2.79 Å (109° apart), 5 In at 3.11 to 3.28 Å and 5 La (2 at 3.39, 2 at 3.56 and 1 at 3.78 Å)"}, "lowest_mixture_of_other_formulas": [{"formula": "La2Pt3In5", "space_group": "Cmc2_1", "share_of_atoms": 0.455, "formation_energy_eV_per_atom": -0.891, "structure_is_from": "Alexandria"}, {"formula": "LaPtIn4", "space_group": "Cmcm", "share_of_atoms": 0.273, "formation_energy_eV_per_atom": -0.697, "structure_is_by_analogy": true}, {"formula": "LaPtIn", "space_group": "P-62m", "share_of_atoms": 0.273, "formation_energy_eV_per_atom": -1.104, "structure_is_from": "the Materials Project"}], "energy_above_that_mixture_meV_per_atom": 9}, "notes_on_the_results": {"notes": ["The relaxed crystal is itself among the listed phases, one built by analogy with a form of La₅Ni₆In₁₁.", "No lower state came from starting with parallel spins."]}, "run_times": {"relaxation_and_ground_state": ["The learned potential PET-MAD, first guess at the structure, which DFT may not use (22 atoms): 10 s on 4 vCPUs (Intel Xeon).", "Our DFT code, r²SCAN single point, 2 runs (22 atoms): 32 s (64 k-points, light settings) and 41 s (24 k-points, spin-polarised) on 4 vCPUs (Intel Xeon).", "Our DFT code, r²SCAN single point, 3 runs (22 atoms): from 14 s to 25 s (both of those: 64 k-points, spin-polarised, light settings) on 16 vCPUs (Intel Xeon), summing to 62 s.", "Our DFT code, r²SCAN relaxation (22 atoms, 80 k-points, 6 steps): 23 s on 16 vCPUs (Intel Xeon).", "Our DFT code, r²SCAN single point with band energies (22 atoms, 90 k-points, bands at 103 k-points): 34 s on 16 vCPUs (Intel Xeon).", "Our DFT code, r²SCAN single point with density of states (22 atoms, 32 k-points, 256-point k-mesh for the density of states): 15 s on 16 vCPUs (Intel Xeon).", "Our DFT code, r²SCAN+SOC single point with density of states (22 atoms, 32 k-points, 256-point k-mesh for the density of states): 57 s on 16 vCPUs (Intel Xeon).", "Together these used 56 vCPU-minutes."]}}